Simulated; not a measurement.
{"formula": "SrLa", "space_group": "P4/nmm", "property": "a calculation that gave no result", "of": {"calculation": "the spins' linear response", "settings": {"transition": "Néel", "functional": "r2SCAN"}}, "method": {"name": "the spins' linear response, for the crystal as relaxed in r²SCAN", "program": "dft"}, "caution": "The crystal's structure or ground state is in some doubt; see the notes after the results.", "structure": {"origin_choice": 2, "cell": {"a": 4.007, "c": 11.652}, "sites": [["Sr", "2c", 0.25, 0.25, 0.1455], ["La", "2c", 0.25, 0.25, 0.6009]], "relaxed_in": "r²SCAN", "starting_structure": "a calculated one from the Alexandria database"}, "ground_state": {"method": "r²SCAN", "program": "dft", "energy_above_hull_meV_per_atom": 65, "magnetic_order": "antiferromagnetic"}, "notes_on_the_results": {"notes": ["The calculation in r²SCAN gave no ordering temperature. The response couldn't be completed, as happens where a moment dies on the finer mesh or the state is unstable, so there are no values.", "The remaining notes are on the crystal's structure and ground state.", "DFT often gives a metal weak moments that the real one lacks, so this one's may not be real."]}, "run_times": {"this_calculation": ["r²SCAN single point (8 atoms, 50 k-points, spin-polarised, light settings): 21 s on 4 vCPUs (Intel Xeon).", "r²SCAN single point with exchange couplings, stopped by an error (8 atoms, 288 k-points, spin-polarised): 1.8 min on 16 vCPUs (Intel Xeon).", "Together these used 29 vCPU-minutes."]}}